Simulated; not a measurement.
{"formula": "Bi3In5S12", "space_group": "C2/m", "property": "point defect", "of": {"defect": "interstitial H"}, "method": {"name": "r²SCAN supercell at one k-point, searched from several starting structures in PBEsol, corrected for its size, and set against HSE06's band edges", "program": "VASP 6.6.1, with our DFT code for the band edges and the permittivity, and pydefect 0.10.1 for the correction"}, "notes": ["Charges from +1 to −1 were calculated, in a supercell of 120 atoms whose images lie 11.7 Å apart. There, at one mean-value k-point, away from Γ, VASP relaxed eleven defect structures with PBEsol, and then, with r²SCAN, the best at each charge that the defect held. A relaxation stops, often at its first step in the second functional, once it is predicted to gain under 4 meV more in the first or 8 meV in the second, and that gain is counted. One that runs out of steps may have up to 50 meV left. The size correction (after Kumagai and Oba) uses a static permittivity of 28 to 63 by axis.", "The remaining notes are on the crystal's structure and ground state.", "With spin–orbit coupling a gap in r²SCAN is usually too narrow, so it needn't be nearer the real one than the gap without."], "caution": "Some of these results are doubtful; see the notes after them.", "values": {"host_band_gap_eV": 2.09, "stable_charges": [1, -1], "further_charges_may_be_stable": true, "transition_levels": [{"charges": "+1/-1", "above_valence_band_eV": 2.08, "below_conduction_band_eV": 0.01}], "formation_energy_with_fermi_level_at_valence_band_top_eV": {"+1": -0.72, "-1": 3.45}, "formation_energy_with_fermi_level_in_mid_gap_eV": 0.33, "growth_for_these_energies": {"favours_the_defect": "most", "chemical_potentials_from_elements_at_0_K_eV": {"H": -0.71}, "in_equilibrium_with": ["H₂ gas at 1000 K and 1 bar"]}}, "structure": {"cell": {"a": 33.42, "b": 3.893, "c": 14.465, "beta": 90.37}, "sites": [["Bi", "4i", 0.1344, 0, 0.4855], ["Bi", "4i", 0.3228, 0, 0.7698], ["Bi", "4i", 0.447, 0, 0.2903], ["In", "2a", 0, 0, 0], ["In", "2c", 0, 0, 0.5], ["In", "4i", 0.0699, 0, 0.22], ["In", "4i", 0.2179, 0, 0.9161], ["In", "4i", 0.3264, 0, 0.2799], ["In", "4i", 0.4022, 0, 0.0058], ["S", "4i", 0.0057, 0, 0.3186], ["S", "4i", 0.0621, 0, 0.9013], ["S", "4i", 0.1144, 0, 0.6816], ["S", "4i", 0.1251, 0, 0.1028], ["S", "4i", 0.1931, 0, 0.3483], ["S", "4i", 0.2217, 0, 0.7372], ["S", "4i", 0.2277, 0, 0.0902], ["S", "4i", 0.3185, 0, 0.459], ["S", "4i", 0.3376, 0, 0.1016], ["S", "4i", 0.397, 0, 0.6897], ["S", "4i", 0.4473, 0, 0.473], ["S", "4i", 0.4661, 0, 0.8947]], "relaxed_in": "r²SCAN", "starting_structure": "a calculated one from the Materials Project"}, "ground_state": {"method": "r²SCAN", "program": "our DFT code", "energy_above_hull_meV_per_atom": 10, "magnetic_order": "none"}, "notes_on_the_results": {"notes": ["Aligned by the mean electrostatic potential, HSE06's valence-band top lies 0.33 eV below r²SCAN's, and its conduction-band bottom 0.12 eV above r²SCAN's, whose gap is 1.65 eV with the supercell's settings. These values leave out spin–orbit coupling, which narrows the ground state's gap by 0.12 eV. Unless it is said below, a deep level stays put while those edges move, so its depth changes by that edge's shift.", "The level (+1/−1) takes more than one electron at once, but there the charge 0 lies 0.01 eV higher by a hydrogen-like estimate, so near that a negative U isn't shown.", "At a charge of +1, it has 1 S at 1.38 Å. At a charge of −1, it has 1 S at 1.34 Å, and one S atom has moved 0.9 Å towards it.", "H is bonded at −1 as it is at +1, so it isn't a hydride there, and the two electrons are on the host.", "H₂ is taken as no richer than at 1000 K and 1 bar, and all else is at 0 K. Steam and hydrogen's other gaseous compounds are counted only as solids at 0 K, so in a crystal that hydrogen reduces easily the true formation energy is higher. With the Fermi level less than 0.72 eV above the valence-band top its energy is below zero, so it would form until it had pushed the Fermi level back.", "The level (+1/−1) lies so near the conduction-band bottom that the charge −1 may not be stable. Only its likeliest places were calculated, so a lower one may have been missed. Only the nearest neighbours are listed, so longer bonds may be left out.", "The remaining notes are on the crystal's structure and ground state.", "The crystal's relaxation began in space group P1 with 40 atoms in the primitive cell, and ended within 0.03 Å of the higher symmetry of space group C2/m.", "The ground state's band edges weren't searched for again with spin–orbit coupling, so its gap with that may be too wide.", "Spin–orbit coupling narrows the gap in r²SCAN little, if at all. In our tests on such compounds of Pb, Bi or Po, that gap was typically 20 to 30% narrower than HSE06's, which may itself be too wide."], "on_the_method": {"known_error": "This sort of defect wasn't checked systematically, but donors' levels deeper than 0.1 eV were 0.4 eV from measured ones on average, and anion vacancies' 0.6 eV; formation energies were 0.5 eV off for Schottky and Frenkel pairs, nearly all in halides, and a like calculation of neutral oxygen vacancies was 0.8 eV off."}}, "run_times": {"this_property": ["Our DFT code, r²SCAN single point, 2 runs (40 atoms): 12 s (10 k-points) and 76 s (48 k-points) on 16 vCPUs (Intel Xeon).", "Our DFT code, HSE06 single point with band energies (40 atoms, 6 k-points, bands at 4 k-points): 5.5 min on 32 vCPUs (Intel Xeon).", "Our DFT code, r²SCAN single point with band energies (40 atoms, 20 k-points, bands at 4 k-points): 17 s on 16 vCPUs (AMD EPYC).", "Our DFT code, r²SCAN DFPT Γ-point phonons, permittivity and Born charges with their ground state (40 atoms, 20 k-points, further k-points of its own for the field's response): 21 min on 16 vCPUs (Intel Xeon).", "Our DFT code, r²SCAN DFPT Γ-point phonons with their ground state (40 atoms, 64 k-points): 74 min on 16 vCPUs (Intel Xeon).", "pydefect, finite-size charge corrections, 12 runs: 3 to 5 s each on 4 vCPUs (AMD EPYC), summing to 45 s.", "Its runs, timed or not, include those on the perfect crystal, and any on an element, but not those behind its hull of competing phases."]}}